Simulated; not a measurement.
{"step": "IrI2* → IrI* + I*", "face": "Ir(111)", "about": "Part of a network of reactions for the thermal atomic layer deposition of Ir on itself. The slab was cut from the crystal at rev-vdW-DF2's lattice (a = 3.859 Å), and is 11.1 Å thick, with its lowest 67% of atoms held. In rev-vdW-DF2's tests of this slab with Cl, CO and an adatom, a finer k-mesh than the energies' moved an energy of adsorption by up to 0.02 eV (1.0%), a wider cell (where the site was the same) by 0.05 eV (2.3%), and more held layers by 0.06 eV (2.9%), where the percentages are of those energies' mean size.", "method": "Plane-wave PAW DFT in our DFT code. rev-vdW-DF2 made the structures and vibrations, from starts that learned potentials proposed, and r²SCAN+rVV10, optB88-vdW and RPBE are single points on those structures. optB88-vdW is close kin to rev-vdW-DF2, so their agreement shows little, and RPBE has no dispersion, so it binds large fragments too weakly. A star marks what is adsorbed. Each fragment is alone in its cell on a clean face, where a film that grows is crowded and rough. Energies are electronic, with no zero-point energy unless they say so. The slab is Ir96, with its lowest 64 atoms held, in a cell of 1.03 nm² by 27.5 Å, with a dipole correction. Its k-mesh is 2×2 shifted for structures and 3×3 shifted for energies, which are extrapolated from a Gaussian smearing of 0.2 eV. Each energy had a search for lower electronic states. rev-vdW-DF2's also tested for a magnet, and the other methods have spin only where it found one. Wavenumbers are with the slab held still, so by the reduced mass the stretch of a bond to one of its atoms is too low, by up to about half where that atom is much the lighter. Reactants and products are each at their lowest found, and apart, from runs that aren't among those timed here. Atoms count as bonded within 1.22 times the sum of their covalent radii plus 0.1 Å, and hollows of different stacking aren't told apart.", "search": "The learned potential PET-MAD began 18 scans and 40 guesses with the bonds half made, and refined the lowest, which it also tried at 24 other places. Another learned potential climbed from 32 copies of the lowest tops. DFT tried 4 of the lowest paths, and a lower one may exist. Moves between sites and conformers are taken to be faster than the step. One calculator jumped between all these structures, which is the likely cause of any warning on its trajectory's energy.", "known_errors": ["Against 15 barriers of small molecules on Ru, Rh, Ir and NiAl, derived from measurements (three are those of functionals that match molecular beams, one of them RPBE), the mean absolute error was 0.41 eV (46% of the mean size) in rev-vdW-DF2, 0.50 (55%) in r²SCAN+rVV10, 0.35 (39%) in optB88-vdW and 0.16 (18%) in RPBE. On average rev-vdW-DF2 put the 7 from the gas 0.56 eV (77%) too low, the 5 splittings on the surface 0.29 eV (31%) too low and the 3 recombinations 0.28 eV (22%) too high. In rev-vdW-DF2, 29 differences between them of over 0.2 eV (0.87 on average) were 58% off, and 86% had the right sign. So rev-vdW-DF2 missed our pass mark (0.2 eV and 25%, with differences under 50% off and 85% right in sign). RPBE met it. Trends between faces are barely tested. No measured case had a halogen, a precursor or a large ligand, or was on Mo or a silicide.", "In all 26 whole reactions that were checked against tabulated enthalpies (of metal halides, carbonyls and RuO₄), all four methods put the way from the gaseous precursor to the film too far uphill, by a mean 1.6 to 1.9 eV a molecule (47% to 57% of the mean size). Their spread doesn't show this error, and how it's shared among the steps is unknown.", "A random 162 steps were searched again on PET-MAD alone, about three times as hard and from another seed. In rev-vdW-DF2 its top was over 0.1 eV lower (about 14% of a typical barrier) in 24, and that much higher in 11. Only 10 of the lower ones were converged saddles that lead to the products, and those were at most 0.5 eV lower.", "As a test of the program alone, VASP made r²SCAN+rVV10 single points on the same structures for 1099 steps of smaller fragments without spin. Its barriers differed from our DFT code's by a mean 0.004 eV (0.6% of their mean size), and by at most 0.03."], "outcome": "The top is a saddle that was converged on DFT's forces, with a negative curvature along its mode. DFT relaxations from its two sides gave the structures before and after it. Those could stop at 0.05 eV/Å, so either may be a shelf and no true minimum.", "top_above_the_reactants_eV": {"rev-vdW-DF2": 0.3, "r²SCAN+rVV10": 0.33, "optB88-vdW": 0.26, "RPBE": 0.33, "range": "0.07 eV, 23% of their mean size (0.07 eV without RPBE)"}, "reaction_energy_eV": {"rev-vdW-DF2": -0.09, "r²SCAN+rVV10": -0.1, "optB88-vdW": -0.11, "RPBE": -0.38, "range": "0.29 eV, 171% of their mean size (0.02 eV without RPBE)", "signs": "agree"}, "rates": {"about": "By transition-state theory, at kT/h over the highest in free energy of the top and the two sides, with no tunnelling, diffusion or count of equivalent paths. Where two fragments meet, a constant is per site, and is to be multiplied by both coverages. The adsorbate's atoms vibrate harmonically on a rigid slab, with imaginary modes and those under 50 cm⁻¹ raised to that, which understates the entropy of what is loosely bound.", "°C": [200, 300, 400], "forward": {"rev-vdW-DF2_zero_point_change_to_the_top_eV": -0.01, "rev-vdW-DF2_prefactor_over_the_top_at_300_°C_per_s": "2.6e+12", "log10_rate_constant_per_s": {"rev-vdW-DF2": [9.3, 9.8, 10.2], "r²SCAN+rVV10": [9.0, 9.6, 10.0], "optB88-vdW": [9.7, 10.2, 10.5], "RPBE": [9.0, 9.6, 10.0], "range": [0.7, 0.6, 0.5], "range_without_RPBE": [0.7, 0.6, 0.5]}}, "backward": {"rev-vdW-DF2_zero_point_change_to_the_top_eV": -0.01, "rev-vdW-DF2_prefactor_over_the_top_at_300_°C_per_s": "3.6e+12", "log10_rate_constant_per_s": {"rev-vdW-DF2": [8.5, 9.2, 9.7], "r²SCAN+rVV10": [8.1, 8.9, 9.5], "optB88-vdW": [8.7, 9.4, 9.9], "RPBE": [5.1, 6.4, 7.4], "range": [3.6, 3.0, 2.5], "range_without_RPBE": [0.6, 0.5, 0.4]}}}, "in_rev-vdW-DF2": {"apart": {"IrI2*": "Ir to 3 Ir; I to 2 Ir; I to 1 Ir", "IrI*": "Ir to 3 Ir", "I*": "I to 3 Ir"}, "along_the_path": {"before": {"eV_against_the_top_on_the_structures_mesh": -0.19, "parting_Ir1–I2_Å": 2.68, "bonded": "Ir to 3 Ir; I to 1 Ir (×2)"}, "top": {"eV_against_the_top_on_the_structures_mesh": 0.0, "parting_Ir1–I2_Å": 3.05, "bonded": "Ir to 3 Ir; I to 2 Ir; I to 1 Ir"}, "after": {"eV_against_the_top_on_the_structures_mesh": -0.2, "parting_Ir1–I2_Å": 4.24, "bonded": "Ir to 3 Ir; I to 3 Ir; I to 1 Ir"}}, "at_the_top": {"bonds_to_the_slab_Å": {"Ir1–Ir(s)": [2.41, 2.52, 2.58], "I2–Ir(s)": [2.69, 2.92], "I3–Ir(s)": [2.74]}, "own_bonds_Å": {"Ir1–I2": 3.05, "Ir1–I3": 2.68}, "bader_charge_e": -0.07, "bader_charges_e": {"Ir1": -0.03, "I2": -0.0, "I3": -0.04}, "work_function_eV": {"clean": 5.75, "with_it": 5.09}, "d_band_centre_of_the_bonded_atoms_when_clean_eV": -2.13, "largest_move_of_a_slab_atom_Å": 0.14, "wavenumbers_cm-1": "33i 38 55 62 74 94 115 132 156", "structure_Å": "Ir1 0.00 0.00 1.89; I2 2.92 0.69 2.47; I3 -0.07 -2.53 2.77; Ir(s) -1.65 -0.61 0.07; Ir(s) 1.25 -0.66 -0.06; Ir(s) -0.20 1.86 0.10; Ir(s) 3.92 -0.61 0.05; Ir(s) 2.56 1.80 0.04; Ir(s) -0.18 -2.99 0.07"}}, "run_times": ["a search for a fragment's poses with the learned potential PET-MAD (99 atoms): 462 s on 16 vCPUs (AMD EPYC).", "a search for a step's saddles with the learned potential PET-MAD (99 atoms): 833 s on 16 vCPUs (AMD EPYC).", "rev-vdW-DF2 search for a saddle and its ends in our DFT code, with the learned potential PET-MAD choosing the steps, 2 runs (99 atoms): 820 to 1,559 s each on 16 vCPUs (AMD EPYC).", "rev-vdW-DF2 relaxation of a slab in our DFT code (96 atoms): 58 s on 16 vCPUs (AMD EPYC).", "rev-vdW-DF2 single point on a slab in our DFT code, with a search for lower electronic states, 3 runs (96 to 99 atoms): 30 to 633 s each on 16 vCPUs (AMD EPYC).", "r²SCAN+rVV10 single point on a slab in our DFT code, with a search for lower electronic states, 2 runs (96 to 99 atoms): 206 to 463 s each on 16 vCPUs (AMD EPYC).", "optB88-vdW single point on a slab in our DFT code, with a search for lower electronic states, 2 runs (96 to 99 atoms): 52 to 133 s each on 16 vCPUs (AMD EPYC).", "RPBE single point on a slab in our DFT code, with a search for lower electronic states, 2 runs (96 to 99 atoms): 39 to 89 s each on 16 vCPUs (AMD EPYC).", "searches for saddles and their ends with a learned potential, and not DFT (99 atoms): 17 s on one shared H100.", "rev-vdW-DF2 force constants of an adsorbate by finite differences in our DFT code (99 atoms): 657 s on 16 vCPUs (AMD EPYC)."]}